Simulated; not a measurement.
{"formula": "Cu2(PO4)F", "space_group": "C2/c", "property": "vacancy", "of": {"defect": "P vacancy", "charge": 0}, "method": {"name": "r²SCAN supercell, relaxed in a fixed cell", "program": "dft", "known_error": "In 25 pure metals the vacancy's energy was 0.3 eV from the measured one on average and up to 1.1 eV off, and five vacancies other than O's in compounds with a gap were 0.2 to 1.1 eV too low; no alloy or metallic compound was checked, and of magnetic compounds only two oxides, whose O vacancies were 0.3 and 0.9 eV too high."}, "notes": ["It is in an antiferromagnetic supercell of 128 atoms that repeats every 11.7 Å.", "In the compound the chemical potential of P is at most its element's, and wherever it is lower, the vacancy costs less by as much.", "Only the neutral defect was calculated, though in a crystal with a gap a charged one may cost less.", "The remaining notes are on the crystal's structure and ground state.", "r²SCAN can choose the wrong magnetic order, or give one to a crystal that really has none."], "caution": "Some of these results are doubtful; see the notes after them.", "structure": {"cell": {"a": 12.71, "b": 6.179, "c": 10.051, "beta": 119.2}, "sites": [["Cu", "8f", 0.0618, 0.2422, 0.0026], ["Cu", "8f", 0.1524, 0.3832, 0.3489], ["P", "8f", 0.1717, 0.1082, 0.8013], ["O", "8f", 0.0769, 0.0738, 0.6349], ["O", "8f", 0.137, 0.3046, 0.8679], ["O", "8f", 0.1824, 0.0853, 0.402], ["O", "8f", 0.2041, 0.3466, 0.1889], ["F", "8f", 0.0256, 0.3794, 0.4042]], "relaxed_in": "r²SCAN", "starting_structure": "a measured one from the Crystallography Open Database"}, "values": {"formation_energy_with_its_atom_put_in_its_element_eV": 11.32, "the_same_with_no_atom_moved_eV": 15.28, "element_as": "black P (space group Cmce; measured enthalpies usually start from red P or else from white P, which lies higher)", "change_of_net_moment_muB": 1.0}, "ground_state": {"method": "r²SCAN", "program": "dft", "energy_above_hull_meV_per_atom": 0, "magnetic_order": "antiferromagnetic"}, "notes_on_the_results": {"notes": ["Those differ slightly, which adds to the error of any difference between the runs, and can by itself fail a check.", "A magnetic order or a slight distortion makes its P atoms unlike, and this is the cheapest that was calculated.", "Relaxing moves the nearest atoms: 4 O by between 0.28 Å inwards and 0.06 Å outwards. That counts only the distance from the site, and the whole move is up to 1.03 Å. The distances that shorten by 0.4 Å or more, to under 3.6 Å, are 2 O–O from 2.52 to 1.33 Å, 1 Cu–O from 3.35 to 2.82 Å, 2 Cu–O from 3.87 to 2.86 Å, 2 Cu–O from 3.58 to 2.90 Å, 1 Cu–O from 3.93 to 3.04 Å, 1 O–P from 3.64 to 3.21 Å and 9 more, which may include new bonds.", "The crystal's gap in r²SCAN is 1.16 eV, and the vacancy leaves 4.0 electrons in it, about 0.5 eV above the valence band. Further filled levels lie up to about 0.2 eV above the valence band.", "A learned potential (PET-OMat) gave DFT its first guesses, and found no other low minimum by pushing the atoms around this vacancy. 20 further starting structures for DFT had a new bond or two between the vacancy's anions, or one anion moved into the empty site. Those that finished gave no clearly lower form. Also relaxed: another P from a starting structure with bonded anions, 0.04 eV higher (its largest move is O's 1.01 Å, its shortest new contact is O–O at 1.28 Å and its highest filled level lies about 0.8 eV above the valence band); P from a starting structure with bonded anions, 0.13 eV higher (its largest move is O's 1.03 Å, its shortest new contact is O–O at 1.30 Å and its highest filled level lies about 0.7 eV above the valence band); another P from a starting structure with an anion in the empty site, 0.24 eV higher (its largest move is Cu's 1.69 Å and its shortest new contact is O–O at 1.32 Å); P from a starting structure with bonded anions, 0.56 eV higher; another P from a starting structure with bonded anions, 0.60 eV higher; P from a starting structure with an anion in the empty site, 0.71 eV higher; another P from its first guess, 0.82 eV higher; another P from a starting structure with an anion in the empty site, 0.87 eV higher; P from a starting structure with an anion in the empty site, 0.88 eV higher; P from a starting structure with bonded anions, 0.96 eV higher; another P from a starting structure with an anion in the empty site, 1.00 eV higher; P from a starting structure with an anion in the empty site, 1.04 eV higher; and 7 more. The calculation didn't finish for a second starting structure for P, which might be lower.", "The remaining notes are on the crystal's structure and ground state.", "Without a U, the gap in r²SCAN of a compound with moments on an open d shell can be several times too narrow."]}, "run_times": {"this_property": ["The learned potential PET-OMat, relaxations of a supercell with a vacancy (127 atoms, 2 defect positions): 7.0 min on 16 vCPUs (AMD EPYC).", "r²SCAN relaxation in a fixed cell, 21 runs (8 k-points, spin-polarised): from 2.0 min (128 atoms, 6 steps) to 12 min (127 atoms, 22 steps) on 16 vCPUs, summing to 2.6 h.", "r²SCAN single point, 9 runs (spin-polarised): from 34 s (64 atoms, 16 k-points) to 5.3 min (127 atoms, 8 k-points) on 16 vCPUs (AMD EPYC), summing to 25 min.", "r²SCAN single point (127 atoms, 8 k-points, spin-polarised): 15 min on 16 vCPUs (AMD EPYC).", "r²SCAN relaxation in a fixed cell, with its SCF unconverged (127 atoms, 8 k-points, spin-polarised, 19 steps): 3.1 h on 16 vCPUs (AMD EPYC).", "r²SCAN relaxation in a fixed cell, unfinished (127 atoms, 8 k-points, spin-polarised): 5.0 h on 32 vCPUs (AMD EPYC).", "r²SCAN relaxation in a fixed cell, 4 runs (127 atoms, 8 k-points, spin-polarised): from 2.1 h (21 steps) to 4.7 h (45 steps) on 16 vCPUs (AMD EPYC), summing to 12 h.", "Together these used 461 vCPU-hours.", "Its runs, timed or not, include those on the perfect crystal, but not any shared ones behind its element's energy."]}}